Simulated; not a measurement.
{"formula": "HgI2", "space_group": "Cmc2_1", "property": "spin–orbit splittings at the band edges", "method": {"name": "r²SCAN with spin–orbit coupling", "program": "dft", "known_error": "In our tests on 11 semiconductors with no atom heavier than tellurium, r²SCAN's split-off energies were typically 5% under the measured ones (in Carrier and Wei, arXiv:cond-mat/0403409), while its gaps are usually too narrow, and its spin splittings have had only one test against measurement (Sakano et al., arXiv:1205.3005)."}, "notes": ["The bands, and so the gap, were made self-consistent with spin–orbit coupling, with no atom moved.", "Coordinates of k are in the reciprocal axes of the conventional cell.", "The remaining notes are on the crystal's structure and ground state.", "In a crystal of molecules, the gap in r²SCAN+rVV10 was typically 35 to 45% narrower than by G₀W₀ in our tests.", "With spin–orbit coupling a gap in r²SCAN+rVV10 is usually too narrow, so it needn't be nearer the real one than the gap without."], "structure": {"cell": {"a": 4.594, "b": 7.441, "c": 13.777}, "sites": [["Hg", "4a", 0, 0.1531, 0], ["I", "4a", 0, 0.1049, 0.3664], ["I", "4a", 0, 0.4118, 0.1335]], "relaxed_in": "r²SCAN+rVV10", "starting_structure": "a measured one from the Crystallography Open Database"}, "values": {"r²SCAN_gap_without_the_coupling_eV": 2.1, "r²SCAN_gap_with_the_coupling_eV": 1.88, "valence_top_at": "near k = (0.01, 0.01, 0.28)", "conduction_bottom_at": "near k = (0.02, 1, 0)", "valence_spin_splitting_meV": 2, "conduction_spin_splitting_meV": 10, "conduction_spin_splitting_coefficient_α_eV_Å": 0.18}, "measured": ["Measured: band gap 2.39 eV (β)."], "ground_state": {"method": "r²SCAN+rVV10", "program": "dft", "energy_above_hull_meV_per_atom": 0, "magnetic_order": "none"}, "notes_on_the_results": {"notes": ["Without the coupling, neither edge is a threefold level that lies clear of the other bands, so no split-off energy is given.", "Spins at the valence edge: the band's two branches lie 1.9 meV apart. The edge lies 0.102 Å⁻¹ from the zone-boundary point k = (0, 0, 0.5), where time reversal makes them meet, and 20 meV higher than the band there. That is more than the splitting, so the edge has been moved by something else, and no linear coefficient describes it.", "Spins at the conduction edge: the band's two branches lie 10 meV apart. The edge lies 0.028 Å⁻¹ from the zone-boundary point k = (0, 1, 0), where time reversal makes them meet, and 2.3 meV lower than the band there. Near that point they part by 2αk, with a linear coefficient α of 0.18 eV Å along [1 0 0], 0.10 along [0 1 0], and next to nothing at right angles to both. The spins circle round the point at right angles to k, in Rashba's pattern. Their component along any one axis makes up at most 76% of their squared length, with each direction of k weighted by its splitting squared. Rashba's pattern makes up 93% of the spins' squared length, with the same weights."]}, "run_times": {"this_property": ["r²SCAN single point, 2 runs (6 atoms): 13 s (42 k-points) and 28 s (225 k-points) on 4 vCPUs (Intel Xeon).", "r²SCAN single point with band energies, 2 runs (6 atoms, 42 k-points): 18 s (bands at 40 k-points) and 29 s (bands at 84 k-points) on 4 vCPUs (Intel Xeon).", "r²SCAN+SOC single point with band energies (6 atoms, 42 k-points, with a search for the band edges over many further k-points): 60 s on 16 vCPUs (Intel Xeon).", "Together these used 22 vCPU-minutes."]}}